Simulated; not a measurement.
{"step": "CH3N(CH)CH3* → CH3N(C)CH3* + H*", "face": "W(110)", "about": "Part of a network of reactions for the thermal atomic layer deposition of W on itself. The slab was cut from the crystal at rev-vdW-DF2's lattice (a = 3.172 Å), and is 6.7 Å thick, with its lowest 50% of atoms held. In rev-vdW-DF2's tests of this slab with Cl, CO and an adatom, a finer k-mesh than the energies' moved an energy of adsorption by up to 0.04 eV (2.1%), a wider cell (where the site was the same) by 0.010 eV (0.5%), and more held layers by 0.02 eV (0.8%), where the percentages are of those energies' mean size.", "method": "Plane-wave PAW DFT in our DFT code. rev-vdW-DF2 made the structures and vibrations, from starts that learned potentials proposed, and r²SCAN+rVV10, optB88-vdW and RPBE are single points on those structures. optB88-vdW is close kin to rev-vdW-DF2, so their agreement shows little, and RPBE has no dispersion, so it binds large fragments too weakly. A star marks what is adsorbed. Each fragment is alone in its cell on a clean face, where a film that grows is crowded and rough. Energies are electronic, with no zero-point energy unless they say so. The slab is W64, with its lowest 32 atoms held, in a cell of 1.14 nm² by 25 Å, with a dipole correction. Its k-mesh is 3×3 for structures and 3×3 for energies, which are extrapolated from a Gaussian smearing of 0.2 eV. Each energy had a search for lower electronic states. rev-vdW-DF2's also tested for a magnet, and the other methods have spin only where it found one. Wavenumbers are with the slab held still, so by the reduced mass the stretch of a bond to one of its atoms is too low, by up to about half where that atom is much the lighter. Reactants and products are each at their lowest found, and apart, from runs that aren't among those timed here. Atoms count as bonded within 1.22 times the sum of their covalent radii plus 0.1 Å, and hollows of different stacking aren't told apart.", "search": "The learned potential PET-MAD began 18 scans and 40 guesses with the bonds half made, and refined the lowest, which it also tried at 24 other places. Another learned potential climbed from 32 copies of the lowest tops. DFT tried 2 of the lowest paths, and a lower one may exist. Moves between sites and conformers are taken to be faster than the step. One calculator jumped between all these structures, which is the likely cause of any warning on its trajectory's energy.", "known_errors": ["Against 15 barriers of small molecules on Ru, Rh, Ir and NiAl, derived from measurements (three are those of functionals that match molecular beams, one of them RPBE), the mean absolute error was 0.41 eV (46% of the mean size) in rev-vdW-DF2, 0.50 (55%) in r²SCAN+rVV10, 0.35 (39%) in optB88-vdW and 0.16 (18%) in RPBE. On average rev-vdW-DF2 put the 7 from the gas 0.56 eV (77%) too low, the 5 splittings on the surface 0.29 eV (31%) too low and the 3 recombinations 0.28 eV (22%) too high. In rev-vdW-DF2, 29 differences between them of over 0.2 eV (0.87 on average) were 58% off, and 86% had the right sign. So rev-vdW-DF2 missed our pass mark (0.2 eV and 25%, with differences under 50% off and 85% right in sign). RPBE met it. Trends between faces are barely tested. No measured case had a halogen, a precursor or a large ligand, or was on Mo or a silicide.", "A random 162 steps were searched again on PET-MAD alone, about three times as hard and from another seed. In rev-vdW-DF2 its top was over 0.1 eV lower (about 14% of a typical barrier) in 24, and that much higher in 11. Only 10 of the lower ones were converged saddles that lead to the products, and those were at most 0.5 eV lower.", "As a test of the program alone, VASP made r²SCAN+rVV10 single points on the same structures for 1099 steps of smaller fragments without spin. Its barriers differed from our DFT code's by a mean 0.004 eV (0.6% of their mean size), and by at most 0.03."], "outcome": "The top is a saddle that was converged on DFT's forces, with a negative curvature along its mode. DFT relaxations from its two sides gave the structures before and after it. Those could stop at 0.05 eV/Å, so either may be a shelf and no true minimum.", "top_above_the_reactants_eV": {"rev-vdW-DF2": 0.39, "r²SCAN+rVV10": 0.4, "optB88-vdW": 0.4, "RPBE": 0.36, "range": "0.04 eV, 10% of their mean size (0.01 eV without RPBE)"}, "reaction_energy_eV": {"rev-vdW-DF2": -0.59, "r²SCAN+rVV10": -0.7, "optB88-vdW": -0.57, "RPBE": -0.64, "range": "0.13 eV, 21% of their mean size (0.13 eV without RPBE)", "signs": "agree"}, "rates": {"about": "By transition-state theory, at kT/h over the highest in free energy of the top and the two sides, with no tunnelling, diffusion or count of equivalent paths. Where two fragments meet, a constant is per site, and is to be multiplied by both coverages. The adsorbate's atoms vibrate harmonically on a rigid slab, with imaginary modes and those under 50 cm⁻¹ raised to that, which understates the entropy of what is loosely bound.", "°C": [200, 300, 400], "forward": {"rev-vdW-DF2_zero_point_change_to_the_top_eV": -0.11, "rev-vdW-DF2_prefactor_over_the_top_at_300_°C_per_s": "1.6e+13", "log10_rate_constant_per_s": {"rev-vdW-DF2": [10.2, 10.8, 11.2], "r²SCAN+rVV10": [10.1, 10.7, 11.1], "optB88-vdW": [10.0, 10.6, 11.1], "RPBE": [10.4, 11.0, 11.4], "range": [0.4, 0.4, 0.3], "range_without_RPBE": [0.2, 0.2, 0.1]}}, "backward": {"rev-vdW-DF2_zero_point_change_to_the_top_eV": -0.03, "rev-vdW-DF2_prefactor_over_the_top_at_300_°C_per_s": "1.1e+13", "log10_rate_constant_per_s": {"rev-vdW-DF2": [2.9, 4.7, 6.0], "r²SCAN+rVV10": [1.5, 3.6, 5.0], "optB88-vdW": [2.8, 4.7, 5.9], "RPBE": [2.5, 4.4, 5.8], "range": [1.4, 1.1, 1.0], "range_without_RPBE": [1.4, 1.1, 1.0]}}}, "in_rev-vdW-DF2": {"apart": {"CH3N(CH)CH3*": "C to 3 W; H to 1 W; N to 1 W", "CH3N(C)CH3*": "C to 3 W; N to 1 W", "H*": "H to 3 W"}, "along_the_path": {"before": {"eV_against_the_top_on_the_structures_mesh": -0.34, "parting_C1–H2_Å": 1.16, "bonded": "C to 3 W; H to 1 W; N to 1 W"}, "top": {"eV_against_the_top_on_the_structures_mesh": 0.0, "parting_C1–H2_Å": 1.65, "bonded": "C to 3 W; H to 1 W; N to 1 W"}, "after": {"eV_against_the_top_on_the_structures_mesh": -0.92, "parting_C1–H2_Å": 2.9, "bonded": "C to 3 W; H to 2 W; N to 1 W"}}, "at_the_top": {"bonds_to_the_slab_Å": {"C1–W(s)": [2.09, 2.13, 2.22], "H2–W(s)": [1.79], "N3–W(s)": [2.36]}, "own_bonds_Å": {"C1–N3": 1.42, "N3–C4": 1.48, "N3–C8": 1.47}, "bader_charge_e": -0.9, "bader_charges_e": {"C1": -0.43, "N3": -1.03, "C4": 0.29, "C8": 0.31}, "work_function_eV": {"clean": 5.02, "with_it": 4.17}, "d_band_centre_of_the_bonded_atoms_when_clean_eV": 0.0, "largest_move_of_a_slab_atom_Å": 0.1, "wavenumbers_cm-1": "812i 98 106 154 213 239 252 283 367 445 492 548 601 834 989 1043 1065 1126 1145 1247 1370 1381 1403 1419 1431 1441 1735 2873 2915 2946 2995 3029 3034", "structure_Å": "C1 0.00 0.00 1.40; H2 1.43 0.67 1.88; N3 -0.13 -1.07 2.32; C4 -1.32 -1.07 3.20; H5 -1.13 -0.43 4.07; H6 -1.52 -2.10 3.52; H7 -2.18 -0.68 2.64; C8 1.06 -1.52 3.07; H9 1.95 -1.52 2.42; H10 1.25 -0.83 3.91; H11 0.88 -2.54 3.44; W(s) -0.33 -1.75 0.07; W(s) -1.33 0.90 0.06; W(s) 1.47 0.82 0.09"}}, "run_times": ["a search for a fragment's poses with the learned potential PET-MAD (75 atoms): 357 s on 16 vCPUs (Intel Xeon).", "a search for a step's saddles with the learned potential PET-MAD (75 atoms): 550 s on 16 vCPUs (Intel Xeon).", "rev-vdW-DF2 search for a saddle and its ends in our DFT code, with the learned potential PET-MAD choosing the steps (75 atoms): 1,059 s on 16 vCPUs (AMD EPYC).", "rev-vdW-DF2 relaxation of a slab in our DFT code (64 atoms): 78 s on 16 vCPUs (Intel Xeon).", "rev-vdW-DF2 single point on a slab in our DFT code, with a search for lower electronic states, 3 runs (64 to 75 atoms): 122 to 375 s each on 16 vCPUs (AMD EPYC, Intel Xeon).", "r²SCAN+rVV10 single point on a slab in our DFT code, with a search for lower electronic states, 2 runs (64 to 75 atoms): 151 to 508 s each on 16 vCPUs (AMD EPYC, Intel Xeon).", "optB88-vdW single point on a slab in our DFT code, with a search for lower electronic states, 2 runs (64 to 75 atoms): 45 to 181 s each on 16 vCPUs (AMD EPYC, Intel Xeon).", "RPBE single point on a slab in our DFT code, with a search for lower electronic states, 2 runs (64 to 75 atoms): 29 to 92 s each on 16 vCPUs (AMD EPYC).", "searches for saddles and their ends with a learned potential, and not DFT (75 atoms): 39 s on one shared H100.", "rev-vdW-DF2 force constants of an adsorbate by finite differences in our DFT code, 2 runs (75 atoms): 1,286 to 1,956 s each on 16 vCPUs (Intel Xeon)."]}